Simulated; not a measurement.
{"formula": "Ta2AlC", "space_group": "P6_3/mmc", "property": "relaxed structure and ground state", "method": {"name": "r²SCAN-L", "program": "VASP 6.6.1", "in_general": "The crystal is relaxed with density functional theory in VASP, a plane-wave PAW code, using r²SCAN-L, a meta-GGA functional that takes the density's Laplacian in place of the orbitals' kinetic energy, with spin. DFT starts from a learned potential's guess (PET-MAD or PET-OMat) where that lies near the starting structure, and from the starting structure too where the guess goes far. A few collinear magnetic orders are tried wherever a moment survives, and the relaxation keeps the starting symmetry unless such an order lowers it. All this is at 0 K, for perfectly ordered crystals, without zero-point energy, spin–orbit coupling, a Hubbard U or long-range dispersion forces. VASP gives the energies, forces and stresses, and our own optimiser moves the atoms and the cell, with the stress corrected for the finite cutoff. With moments it converges badly in VASP at these settings. In our tests on 16 small magnets a tenth of its runs failed, and only four crystals had a result after four or more hours on 16 CPUs. Four elements that it doesn't take here converged in it to energies that seem too low by over 0.1 eV per atom, and a compound could do the same.", "caveats": ["In our tests this functional took one or more elements, which it isn't run on, to energies that seem too low by over 0.1 eV per atom. A compound could do the same."]}, "structure": {"cell": {"a": 3.084, "c": 13.922}, "sites": [["Ta", "4f", "1/3", "2/3", 0.591], ["Al", "2c", "1/3", "2/3", 0.25], ["C", "2a", 0, 0, 0]], "relaxed_in": "r²SCAN-L", "starting_structure": "a calculated one from the Materials Project", "before_relaxation": {"space_group": "P6_3/mmc", "cell": {"a": 3.08, "c": 13.933}, "sites": [["Ta", "4f", "1/3", "2/3", 0.5899], ["Al", "2c", "1/3", "2/3", 0.25], ["C", "2a", 0, 0, 0]]}}, "values": {"volume_Å3_per_atom": 14.33, "density_g_per_cm3": 11.61, "formation_energy_eV_per_atom": -0.535, "band_gap_eV": 0.0, "magnetic_order": "none"}, "notes_on_the_results": {"notes": ["Relaxed Ta₂AlC: space group P6_3/mmc, 8 atoms in the primitive cell, 14.33 Å³ per atom, 11.61 g/cm³", "Neighbours: Ta has 3 C at 2.18 Å, 3 Al at 2.84 Å and 9 Ta (6 at 3.08 and 3 at 3.10 Å). Al has 6 Ta at 2.84 Å and 6 Al at 3.08 Å [anticuboctahedron]. C has 6 Ta at 2.18 Å [CTa₆ octahedron].", "Formation energy: −0.535 eV per atom, from bcc Ta (space group Im-3m), fcc Al (space group Fm-3m) and graphite (space group P6_3/mmc).", "Magnetism: no moments. No lower state came from starting with parallel spins.", "Band gap (r²SCAN-L): none, so it is a metal. The density of states at the Fermi level, averaged over about 0.1 eV, is 0.33 per eV per atom."]}, "run_times": {"this_calculation": ["VASP, r²SCAN-L single point, 4 runs (8 atoms): from 2.8 min (300 k-points, light settings) to 22 min (72 k-points, spin-polarised, light settings) on 4 vCPUs (AMD EPYC), summing to 38 min.", "The learned potential PET-OMat, finite-difference Hessian to precondition DFT's relaxation, 2 runs (8 atoms): 7 to 10 s each on 4 vCPUs.", "VASP, r²SCAN-L relaxation, 2 runs (8 atoms, 4 steps): 5.7 min (300 k-points) and 12 min (507 k-points) on 16 vCPUs.", "VASP, r²SCAN-L single point with band energies (8 atoms, 507 k-points, bands at 114 k-points): 3.2 min on 16 vCPUs (AMD EPYC).", "Together these used 8.2 vCPU-hours."]}}